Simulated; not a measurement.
{"formula": "Sr2Pb2ErCu3O8", "space_group": "P4/mmm", "property": "electric field gradients and quadrupole couplings", "method": {"name": "r²SCAN+U (U = 3 eV on Cu)", "program": "our DFT code", "known_error": "In our tests on 74 crystals, none a known magnet or with a U, 83 quadrupole couplings lay typically 10% from the measured ones, but small ones can be far off, and in four salts with nearly degenerate d orbitals Fe's Mössbauer splittings were mostly 1.6 to 3 times too large."}, "notes": ["The gradients are for atoms at rest. Vzz is the tensor's principal value of largest size. A coupling is the size of eQVzz/h, for the isotope's tabulated quadrupole moment Q (Stone, IAEA, INDC(NDS)-0833, 2021). A site's number counts its element's sites in the structure's order.", "Spin–orbit coupling is left out, which can move the gradients at and beside Pb. In our tests it moved some heavy elements' by next to nothing, and Bi's in Bi₂Se₃ by over half.", "We haven't compared a gradient at Pb with measurement, so the known error doesn't cover it.", "The gradients are those of the magnetic state, whose order, uneven filling of the orbitals or slight distortion can give a site a gradient or an asymmetry that the structure's symmetry forbids. Where it makes a site's atoms differ, the largest is given. An NQR line leaves out the hyperfine field of that order, which would split it.", "Any hyperfine field from the 4f moments of Er is left out.", "The remaining notes are on the crystal's structure and ground state.", "Er is calculated as trivalent, with its 4f electrons held in the core, so their moment and levels are left out. Its PAW file is pslibrary's, regenerated with an added f projector that was set by agreement with VASP.", "VASP's runs for spin–orbit coupling didn't start from the ground state's filling of the orbitals, and with a U they may have ended in others.", "In our tests on ten oxides and oxychlorides of divalent Cu, the gap in r²SCAN with a U missed measured ones by 0.4 eV on average, and was from 1.0 too narrow to 0.4 too wide.", "The ground state's values with spin–orbit coupling are our DFT code's without it, plus the changes that VASP finds in r²SCAN+U, since our DFT code can't add it with our PAW files that hold 4f electrons in the core.", "r²SCAN+U can choose the wrong magnetic order, or give one to a crystal that really has none.", "Where Cu is beyond divalent, the gap and the moments can be false: r²SCAN with a U gave both to LaCuO₃, whose films are paramagnetic metals (Wang et al., arXiv:2504.07369, 2025)."], "caution": "The crystal's structure or ground state is in some doubt; see the notes after the results.", "structure": {"cell": {"a": 3.796, "c": 15.784}, "sites": [["Sr", "2g", 0, 0, 0.2187], ["Pb", "2h", 0.5, 0.5, 0.3858], ["Er", "1a", 0, 0, 0], ["Cu", "1b", 0, 0, 0.5], ["Cu", "2h", 0.5, 0.5, 0.1028], ["O", "2g", 0, 0, 0.3819], ["O", "2h", 0.5, 0.5, 0.2497], ["O", "4i", 0, 0.5, 0.0897]], "relaxed_in": "r²SCAN+U (U = 3 eV on Cu)", "starting_structure": "a calculated one from the Materials Project"}, "values": {"sites": {"Sr": {"Vzz_1e21_V_per_m2": -0.93, "asymmetry": 0.0, "isotope": "87Sr", "quadrupole_coupling_size_MHz": 6.85, "highest_NQR_line_MHz": 1.14}, "Pb": {"Vzz_1e21_V_per_m2": -62.2, "asymmetry": 0.0}, "Er": {"Vzz_1e21_V_per_m2": null}, "Cu1": {"Vzz_1e21_V_per_m2": -12.6, "asymmetry": 0.0, "Vzz_axis": "along c (towards a neighbouring O)", "isotope": "63Cu", "quadrupole_coupling_size_MHz": 67.2, "highest_NQR_line_MHz": 33.6}, "Cu2": {"Vzz_1e21_V_per_m2": -9.01, "asymmetry": 0.0, "Vzz_axis": "along c", "isotope": "63Cu", "quadrupole_coupling_size_MHz": 47.9, "highest_NQR_line_MHz": 24.0}, "O1": {"Vzz_1e21_V_per_m2": 2.3, "asymmetry": 0.0, "isotope": "17O", "quadrupole_coupling_size_MHz": 1.42, "highest_NQR_line_MHz": 0.426}, "O2": {"Vzz_1e21_V_per_m2": 5.98, "asymmetry": 0.0, "isotope": "17O", "quadrupole_coupling_size_MHz": 3.7, "highest_NQR_line_MHz": 1.11}, "O3": {"Vzz_1e21_V_per_m2": 9.0, "asymmetry": 0.24, "isotope": "17O", "quadrupole_coupling_size_MHz": 5.57, "highest_NQR_line_MHz": 1.65}}}, "ground_state": {"method": "r²SCAN+U", "program": "our DFT code", "energy_above_hull_meV_per_atom": 18, "magnetic_order_without_4f_moments": "antiferromagnetic"}, "notes_on_the_results": {"notes": ["In 10²¹ V/m², Vzz comes out as −3.97 (asymmetry 0.00) at Er. That isn't given as a value, since the 4f electrons are frozen as a round shell, which leaves out their own gradient.", "By Löwdin's projections, Cu1's d orbitals hold 9.69 electrons, and dxy + dx²−y² − (dxz + dyz)/2 − dz² is +0.24, with z along the axis of Vzz; Cu2's d orbitals hold 9.32 electrons, and dxy + dx²−y² − (dxz + dyz)/2 − dz² is −0.55, with z along the axis of Vzz. These counts move charge from anions to cations, so they compare only between sites with like neighbours, and to about 0.03 electron. A positive imbalance makes Vzz more positive, but uneven p orbitals, which aren't counted, often outweigh it.", "The remaining notes are on the crystal's structure and ground state.", "The electrons with a U may settle in several states, and this is the lowest that a search found in this cell."]}, "run_times": {"this_property": ["Our DFT code, r²SCAN+U single point with electric field gradients (32 atoms, 100 k-points, spin-polarised): 62 s on 16 vCPUs (AMD EPYC).", "Our DFT code, r²SCAN+U single point (32 atoms, 100 k-points, spin-polarised): 64 s on 16 vCPUs (AMD EPYC).", "Together these used 34 vCPU-minutes."]}}